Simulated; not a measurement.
{"formula": "NaMnTiS3", "space_group": "P-1", "property": "effective masses", "method": {"name": "r²SCAN without spin–orbit coupling or phonons, as the bare bands' conductivity masses, averaged over each edge's carriers at 300 K", "program": "The DFT code and BoltzTraP2 26.3.1", "known_error": "We have no test on magnets or on bands as narrow as its holes', whose masses depend strongly on the functional, and whose real carriers often hop as small polarons."}, "notes": ["A carrier's mass is the harmonic mean over directions.", "The distance to the next band is the least at one k-point, among the states within 0.1 eV of the edge.", "A density-of-states mass is that of one band with both spins which would hold as many carriers.", "The moments are held in their order, which a real crystal may have lost at 300 K. Another order, even of nearly the same energy, can halve or double a heavy mass.", "Values are capped at 50 mₑ. A heavier mass is only rough, and the interpolation's noise can make it far too light.", "Coordinates of k are in the reciprocal axes of the conventional cell.", "The remaining notes are on the crystal's structure and ground state.", "r²SCAN can choose the wrong magnetic order, or give one to a crystal that really has none."], "caution": "Some of these results are doubtful; see the notes after them.", "structure": {"cell": {"a": 6.869, "b": 7.268, "c": 10.508, "alpha": 69.96, "beta": 83.79, "gamma": 74.33}, "sites": [["Na", "2i", 0.4808, 0.0267, 0.2009], ["Na", "2i", 0.481, 0.4804, 0.3035], ["Mn", "2i", 0.0644, 0.8554, 0.7432], ["Mn", "2i", 0.0687, 0.3535, 0.7612], ["Ti", "1a", 0, 0, 0], ["Ti", "1c", 0, 0.5, 0], ["Ti", "2i", 0.0018, 0.2509, 0.4884], ["S", "2i", 0.1471, 0.8395, 0.2484], ["S", "2i", 0.1561, 0.3399, 0.2485], ["S", "2i", 0.244, 0.4165, 0.5556], ["S", "2i", 0.2445, 0.7153, 0.9422], ["S", "2i", 0.2509, 0.9185, 0.5454], ["S", "2i", 0.2571, 0.21, 0.9516]], "relaxed_in": "r²SCAN", "starting_structure": "a calculated one from the Alexandria database"}, "values": {"electron_mass_mₑ": 1.2, "electron_masses_by_direction_mₑ": {"along b": 0.45, "at 9° from [10−1]": 9.8, "at 26° from [1−11]": 10}, "electron_density_of_states_mass_mₑ": 2.3, "effective_density_of_conduction_states_at_300_K_per_cm3": 8.6e+19, "conduction_bottom_at": "zone-boundary point k = (0.5, 0, 0)", "distance_to_the_next_conduction_band_of_its_spin_eV": 0.15, "distance_to_the_conduction_bottom_of_the_other_spin_eV": 0.01, "hole_mass_mₑ": 6.7, "hole_masses_by_direction_mₑ": {"at 13° from b": 3.6, "at 7° from c": 5.8, "normal to the bc plane": "over 50"}, "hole_density_of_states_mass_mₑ": 5.9, "effective_density_of_valence_states_at_300_K_per_cm3": 3.6e+20, "valence_top_at": "zone-boundary point k = (0, 0.5, 0.5)", "distance_to_the_next_valence_band_of_its_spin_eV": 0.1, "distance_to_the_valence_top_of_the_other_spin_eV": 0.08}, "ground_state": {"method": "r²SCAN", "program": "dft", "energy_above_hull_meV_per_atom": 91, "magnetic_order": "ferrimagnetic", "kind_of_order_is_decided_in_this_method": false}, "notes_on_the_results": {"notes": ["Holes, whose edge lies at the zone-boundary point k = (0, 0.5, 0.5): 3.65 mₑ at 13° from b, 5.85 at 7° from c and 170 normal to the bc plane, with a harmonic mean of 6.66. Their density-of-states mass, that of one band with both spins which would hold as many carriers as all their valleys do, is 5.90 mₑ. At the edge's own wavevector, the next band of its spin lies 0.19 eV lower. Among the states within 0.1 eV of the edge, that vertical distance falls to about 0.10 eV. The other spin's edge lies about 0.08 eV lower.", "The gap of these bands, 0.25 eV, is well under HSE06's, 1.62, but HSE06 can overstate the gaps of such compounds, so either may be the nearer.", "The real crystal may be a metal, without these band edges.", "A check of the slopes at some points suggests that the interpolation makes the holes about 9% too heavy.", "The remaining notes are on the crystal's structure and ground state.", "The crystal's relaxation began in space group Cmcm with 12 atoms in the primitive cell, and didn't keep that symmetry.", "The magnetic order is undecided, since the runs disagree on how the lowest states rank.", "Against the structure on which the magnetic orders were first compared, the lowest one's relaxation strains the crystal by up to 2.4% and shifts atoms by up to 0.52 Å.", "Calculated moments can open a gap as narrow as this crystal's in one that is really a metal, as r²SCAN's do in TaSe₂, though a real gap may also be wider."]}, "run_times": {"this_property": ["r²SCAN single point with band energies, 5 runs (24 atoms, 90 k-points, spin-polarised): from 53 s to 4.1 min (both of those: bands at 320 k-points) on 16 vCPUs, summing to 10 min.", "BoltzTraP2, band interpolation and Boltzmann transport (24 atoms, 11 bands, 588 irreducible k-points): 11 s on 4 vCPUs (AMD EPYC).", "Together these used 2.8 vCPU-hours."]}}